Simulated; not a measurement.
{"formula": "CaH2Br2", "space_group": "P-1", "property": "relaxed structure and formation energy", "method": {"name": "r²SCAN", "program": "dft", "known_error": "On oxides and halides in our tests, it missed measured formation enthalpies by 0.07 eV per atom and volumes by 1% on average. Its competing phases and elements may have used any of our builds. Put on one zero, their energies agreed within 0.13 meV per atom in nine of ten, but about one magnetic run in fifty ended in another state."}, "notes": ["A learned potential took the relaxation's first steps, and DFT finished it. No distortion of lower symmetry was looked for, except any that an order of spins or orbitals brings, so the crystal may be unstable against one.", "The hull is built from a list of measured and predicted phases of these elements, in the same method. Most of those were relaxed by a learned potential and then loosely by DFT, which in a few left the potential's cell as it was.", "The formation energy leaves out zero-point energy, which matters with so much hydrogen.", "A label such as H1 counts that element's sites, in the structure's order.", "The formation energy is relative to fcc Ca, H₂ molecules and solid Br₂.", "Our list of phases has no other structure of this formula, so none was compared.", "The gap in r²SCAN is typically 20 to 30% too narrow, by our tests."], "structure": {"cell": {"a": 5.807, "b": 5.874, "c": 7.391, "alpha": 101.74, "beta": 110.67, "gamma": 102.63}, "sites": [["Ca", "2i", 0.1112, 0.3458, 0.2516], ["H", "2i", 0.1478, 0.0151, 0.685], ["H", "2i", 0.2179, 0.9257, 0.6671], ["Br", "2i", 0.1871, 0.8391, 0.1779], ["Br", "2i", 0.3393, 0.5175, 0.6883]], "relaxed_in": "r²SCAN", "before_relaxation": {"source": "a calculated one from the Alexandria database", "space_group": "P-1", "cell": {"a": 5.831, "b": 5.863, "c": 7.554, "alpha": 102.66, "beta": 110.01, "gamma": 102.63}, "sites": [["Ca", "2i", 0.1147, 0.3539, 0.2502], ["H", "2i", 0.1605, 0.0158, 0.7112], ["H", "2i", 0.2354, 0.9268, 0.6992], ["Br", "2i", 0.1875, 0.8412, 0.1711], ["Br", "2i", 0.3313, 0.5035, 0.6788]]}}, "values": {"formation_energy_eV_per_atom": -1.336, "energy_above_hull_meV_per_atom": 52, "cohesive_energy_eV_per_atom": 3.22, "band_gap_eV": 5.25, "gap_is_direct": false, "least_direct_gap_eV": 5.38, "density_g_per_cm3": 3.06, "volume_Å3_per_atom": 21.9, "magnetic_order": "none", "dimensions_of_bonding": 3, "is_polar": false, "nearest_neighbours_Å": {"H–H": 0.75, "Ca–H": 2.53, "H–Br": 2.66}, "neighbours": {"Ca": "2 H at 2.53 and 2.55 Å (17° apart) and 6 Br at 2.85 to 3.07 Å", "H1": "1 H at 0.75 Å and 1 Ca at 2.55 Å", "H2": "1 H at 0.75 Å and 1 Ca at 2.53 Å", "Br1": "1 H at 2.70 Å and 3 Ca (1 at 2.85, 1 at 3.02 and 1 at 3.07 Å)", "Br2": "1 H at 2.66 Å and 3 Ca (1 at 2.87, 1 at 2.96 and 1 at 3.05 Å)"}, "lowest_mixture_of_other_formulas": [{"formula": "CaBr2", "space_group": "R-3m", "share_of_atoms": 0.6, "formation_energy_eV_per_atom": -2.313, "structure_is_from": "Alexandria"}, {"formula": "H2", "share_of_atoms": 0.4}], "energy_above_that_mixture_meV_per_atom": 52}, "notes_on_the_results": {"notes": ["Through its 2 H and 6 Br, Ca shares edges with 4 Ca, and corners with 4 Ca.", "The CaBr₂ in the mixture lies 8 meV per atom below a measured form, which is in space group Pnnm (COD 4031227).", "No moments survive from a start with parallel spins.", "The band gap is indirect, from the zone-boundary point k = (−0.5, 0.5, 0.5) to a point near k = (0.04, −0.29, 0.56). The least direct gap lies at a point near k = (0.23, −0.38, 0.47). Here k is in the reciprocal axes of the conventional cell."]}, "run_times": {"relaxation_and_ground_state": ["The learned potential PET-MAD, first guess at the structure, which DFT may not use (10 atoms): 16 s on 4 vCPUs (Intel Xeon).", "r²SCAN single point (10 atoms, 48 k-points, spin-polarised): 8 s on 4 vCPUs (Intel Xeon).", "r²SCAN relaxation, 2 runs (10 atoms): 13 s (200 k-points, 2 steps) and 14 s (48 k-points, 9 steps) on 16 vCPUs (Intel Xeon).", "r²SCAN single point with band energies (10 atoms, 48 k-points, bands at 181 k-points): 12 s on 16 vCPUs (Intel Xeon).", "r²SCAN single point with band energies, 2 runs (10 atoms, 48 k-points): 13 s (bands at 30 k-points) and 17 s (bands at 52 k-points) on 4 vCPUs (Intel Xeon).", "Together these used 14 vCPU-minutes."]}}